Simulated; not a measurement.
{"formula": "Sr2AgGa3", "space_group": "Pmm2", "property": "orbital make-up of the electronic states", "method": {"name": "r²SCAN, with Löwdin's projections of the states", "program": "our DFT code", "known_error": "In our tests on 61 crystals, our DFT code and VASP agreed within 0.05 eV on a centre and 1 point on a share nine times in ten, but another choice of orbitals often changes a share by 10 to 60% of itself, and typically moves a centre by 0.1 eV, or by 0.3 for an early metal's d and 0.7 for a metal's p."}, "notes": ["Our DFT code projects the states on free atoms' orbitals, made orthogonal by Löwdin's method, and our own script averages over energy, so counts and shares are approximate.", "A shell's centre is the mean energy of the middle 80% of its filled states, over all its element's atoms, and its marks are the means around their 10% and 90% points. Its count includes its share of the bonds, so a formally empty shell has one too.", "Energies are from the Fermi level, and states are counted down to −12 eV, or −17 for Ga 4s and Ga 4p. A shell may have gaps between its marks, so its centre is a mean and needn't be a level. Weight in a distant band can pull a mark far out, and the centre too.", "Densities of states are of both spins, and are converged to about 5%, except beside narrow peaks and in dips. Those at the Fermi level are averaged over about 0.1 eV, so beside a steep edge they take in its tail.", "The rest of the states lies in shells that aren't named, such as most elements' outer s, or in no orbital, as between the atoms. Most metals' empty p shells aren't projected on, so their neighbours' counts and shares take in part of that weight.", "The empty d shell of Sr is projected on for the shares, and not for the counts.", "The d shell of Sr is wide enough to take in part of the neighbours' states, so its weight at the Fermi level can be too high."], "caution": "The crystal's structure or ground state is in some doubt; see the notes after the results.", "values": {"filled_shells": {"Ag 4d": {"electrons_per_atom": 9.8, "centre_eV": -5.1, "lower_mark_eV": -5.6, "upper_mark_eV": -4.6}, "Ga 4s": {"electrons_per_atom": 1.3, "centre_eV": -6.25, "lower_mark_eV": -8.2, "upper_mark_eV": -2.4}, "Ga 4p": {"electrons_per_atom": 2.7, "centre_eV": -1.97, "lower_mark_eV": -5.9, "upper_mark_eV": -0.4}}, "states_at_the_fermi_level_per_eV_per_atom": 0.29, "mean_states_per_eV_per_atom_in_ranges_from_the_fermi_level": {"−1.5 to 0 eV": 0.55, "−0.3 to 0 eV": 0.4, "0 to 0.3 eV": 0.4, "0 to 1.5 eV": 0.45}, "shares_at_the_fermi_level_percent": {"Ga 4p": 59, "Sr 4d": 26, "Ga 4s": 3, "Ag 4d": 2, "the rest": 9}, "states_at_the_fermi_level_per_eV_per_atom_of_its_element": {"Sr 4d": 0.23, "Ag 4d": 0.039, "Ga 4s": 0.02, "Ga 4p": 0.34}}, "structure": {"cell": {"a": 4.497, "b": 4.393, "c": 7.877}, "sites": [["Sr", "1a", 0, 0, 0], ["Sr", "1b", 0, 0.5, 0.4941], ["Ag", "1c", 0.5, 0, 0.6592], ["Ga", "1c", 0.5, 0, 0.3237], ["Ga", "1d", 0.5, 0.5, 0.1635], ["Ga", "1d", 0.5, 0.5, 0.8401]], "relaxed_in": "r²SCAN", "starting_structure": "a calculated one from the Alexandria database"}, "ground_state": {"method": "r²SCAN", "program": "our DFT code", "energy_above_hull_meV_per_atom": 41, "magnetic_order": "antiferromagnetic"}, "notes_on_the_results": {"notes": ["Within 1.5 eV of the Fermi level the density of states, per eV and atom and averaged over about 0.1 eV, is highest (0.68) at −0.70 eV. It stays above half of that from −1.88 to −0.08 eV, which reaches beyond those 1.5 eV. Within 1.5 eV of the Fermi level it is lowest (0.29) at the Fermi level.", "The remaining notes are on the crystal's structure and ground state.", "Only some starts reach its moments, and DFT often gives such a metal moments that the real one lacks, so this one's may not be real."]}, "run_times": {"this_property": ["Our DFT code, r²SCAN single point with density of states, 2 runs (12 atoms, 200 k-points, 1,215-point k-mesh for the density of states, spin-polarised): 1.7 to 1.9 min each on 16 vCPUs (AMD EPYC).", "Of these, the runs added for the analysis of the shells (methods run: r²SCAN) used 27 vCPU-minutes.", "Of these, the runs added for the analysis of the Fermi level (methods run: r²SCAN) used 30 vCPU-minutes.", "A calculation may also rest on runs that weren't added for it."]}}